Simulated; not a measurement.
{"formula": "Ba2PdZnAl6", "space_group": "R-3m", "property": "orbital make-up of the electronic states", "method": {"name": "r²SCAN, with Löwdin's projections of the states", "program": "our DFT code", "known_error": "In our tests on 61 crystals, our DFT code and VASP agreed within 0.05 eV on a centre and 1 point on a share nine times in ten, but another choice of orbitals often changes a share by 10 to 60% of itself, and typically moves a centre by 0.1 eV, or by 0.3 for an early metal's d and 0.7 for a metal's p."}, "notes": ["Our DFT code projects the states on free atoms' orbitals, made orthogonal by Löwdin's method, and our own script averages over energy, so counts and shares are approximate.", "A shell's centre is the mean energy of the middle 80% of its filled states, over all its element's atoms, and its marks are the means around their 10% and 90% points. Its count includes its share of the bonds, so a formally empty shell has one too.", "In our tests against measurement (in arXiv:1505.05245 and arXiv:2007.11150), r²SCAN put the d states of Zn and Cd 1.6 to 3.2 eV too high.", "Energies are from the Fermi level, and states are counted down to −12 eV, or −17 for Ba 5p, Zn 3d and Al 3p. A shell may have gaps between its marks, so its centre is a mean and needn't be a level. Weight in a distant band can pull a mark far out, and the centre too.", "Densities of states are of both spins, and are converged to about 5%, except beside narrow peaks and in dips. Those at the Fermi level are averaged over about 0.1 eV, so beside a steep edge they take in its tail.", "The rest of the states lies in shells that aren't named, such as most elements' outer s, or in no orbital, as between the atoms. Most metals' empty p shells aren't projected on, so their neighbours' counts and shares take in part of that weight.", "The empty d shell of Ba is projected on for the shares, and not for the counts.", "The d shell of Ba is wide enough to take in part of the neighbours' states, so its weight at the Fermi level can be too high.", "These states are calculated without spin–orbit coupling, which would split Ba 5p."], "values": {"filled_shells": {"Ba 5p": {"electrons_per_atom": 6.0, "centre_eV": -14.14, "lower_mark_eV": -14.4, "upper_mark_eV": -13.7}, "Pd 4d": {"electrons_per_atom": 9.4, "centre_eV": -4.61, "lower_mark_eV": -5.7, "upper_mark_eV": -3.2}, "Zn 3d": {"electrons_per_atom": 9.9, "centre_eV": -7.54, "lower_mark_eV": -7.8, "upper_mark_eV": -7.3}, "Al 3p": {"electrons_per_atom": 2.5, "centre_eV": -3.09, "lower_mark_eV": -7.3, "upper_mark_eV": -0.8}}, "states_at_the_fermi_level_per_eV_per_atom": 0.29, "mean_states_per_eV_per_atom_in_ranges_from_the_fermi_level": {"−1.5 to 0 eV": 0.43, "−0.3 to 0 eV": 0.29, "0 to 0.3 eV": 0.28, "0 to 1.5 eV": 0.43}, "shares_at_the_fermi_level_percent": {"Al 3p": 51, "Ba 5d": 25, "Pd 4d": 3, "Zn 3d": 1, "the rest": 20}, "states_at_the_fermi_level_per_eV_per_atom_of_its_element": {"Ba 5d": 0.36, "Pd 4d": 0.09, "Zn 3d": 0.016, "Al 3p": 0.25}}, "structure": {"cell": {"a": 6.639, "c": 18.46}, "sites": [["Ba", "6c", 0, 0, 0.2019], ["Pd", "3a", 0, 0, 0], ["Zn", "3b", 0, 0, 0.5], ["Al", "18h", 0.131, 0.869, 0.6213]], "relaxed_in": "r²SCAN", "starting_structure": "a calculated one from the Alexandria database"}, "ground_state": {"method": "r²SCAN", "program": "our DFT code", "energy_above_hull_meV_per_atom": 52, "magnetic_order": "none"}, "notes_on_the_results": {"notes": ["Within 1.5 eV of the Fermi level the density of states, per eV and atom and averaged over about 0.1 eV, is highest (0.75) at −1.35 eV. It stays above half of that from −1.68 to −0.83 eV, which reaches beyond those 1.5 eV. Within 1.5 eV of the Fermi level it is lowest (0.23) at −0.40 eV."]}, "run_times": {"this_property": ["Our DFT code, r²SCAN single point with density of states, 2 runs (10 atoms, 7×7×7 k-mesh, 12×12×12 k-mesh for the density of states): 19 to 21 s each on 16 vCPUs (AMD EPYC).", "Of these, the runs added for the analysis of the shells (methods run: r²SCAN) used 5.6 vCPU-minutes.", "Of these, the runs added for the analysis of the Fermi level (methods run: r²SCAN) used 5.1 vCPU-minutes.", "A calculation may also rest on runs that weren't added for it."]}}